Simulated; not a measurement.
{"formula": "As", "space_group": "R-3m", "property": "the elastic constants, and the bulk, shear and Young's moduli", "method": {"name": "small strains, starting from the crystal as relaxed in BEEF-vdW", "program": "VASP 6.6.1", "run_in": "BEEF-vdW", "as_run": ["VASP strained the relaxed crystal, in BEEF-vdW."], "by_quantity": ["bulk modulus: BEEF-vdW, Hill's mean"], "in_general": "The cell is strained slightly along each independent direction, its atoms are relaxed, and the elastic constants are read from the stresses, in the ground state's own method and magnetic order. The moduli are Hill's means for a dense polycrystal at 0 K. They say how a perfect crystal gives at first, and nothing of when it yields or breaks. Our DFT code, VASP or ABINIT gives the forces and stresses, and our own scripts fit the constants to them. Outside our DFT code they also relax the atoms, and they correct VASP's stress for its cutoff."}, "notes": ["VASP strained the relaxed crystal, in BEEF-vdW."], "caution": "Some of these results are doubtful; see the notes after them.", "structure": {"cell": {"a": 3.646, "c": 16.216}, "sites": [["As", "6c", 0, 0, 0.2094]], "relaxed_in": "BEEF-vdW", "starting_structure": "a measured one from the Crystallography Open Database"}, "values": {"bulk_modulus_in_GPa": 16, "shear_modulus_in_GPa": 10, "Young's_modulus_in_GPa": 25}, "notes_on_the_results": {"notes": ["Elastic constants in GPa (atoms relaxed under strains of about 1%, x along a and y in the plane of a and b): C₁₁ = 90.9, C₁₂ = 14.5, C₁₃ = 3.5, C₃₃ = 6.3, C₄₄ = 0.7, C₁₄ = −0.7.", "A polycrystal, by Hill's mean: bulk modulus 15.9 GPa, shear modulus 10.3 GPa, Young's modulus 25.4 GPa, Poisson's ratio 0.23. The crystal is so anisotropic that the mean is only a rough guide, since Reuss's and Voigt's bounds put the bulk modulus between 6.1 and 25.7 GPa and the shear modulus between 1.5 and 19.0 GPa."]}, "run_times": {"this_calculation": ["The learned potential PET-OMat, finite-difference Hessian to precondition DFT's relaxation, 4 runs (2 atoms): 8 to 9 s each on 4 vCPUs (AMD EPYC), summing to 34 s.", "VASP, BEEF-vdW relaxation in a fixed cell for the elastic constants, 4 runs (2 atoms, 320 k-points): from 50 s (2 steps) to 98 s (3 steps) on 16 vCPUs (AMD EPYC), summing to 5.0 min.", "Together these used 81 vCPU-minutes."]}}